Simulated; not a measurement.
{"formula": "Mn2(PO4)F", "space_group": "C2/c", "property": "effective masses", "method": {"name": "r²SCAN+U without spin–orbit coupling or phonons, as the bare bands' conductivity masses, averaged over each edge's carriers at 300 K", "program": "The DFT code and BoltzTraP2 26.3.1"}, "notes": ["A carrier's mass is the harmonic mean over directions.", "The distance to the next band is the least at one k-point, among the states within 0.1 eV of the edge.", "A density-of-states mass is that of one band with both spins which would hold as many carriers.", "The moments are held in their order, which a real crystal may have lost at 300 K. Another order, even of nearly the same energy, can halve or double a heavy mass.", "Values are capped at 50 mₑ. A heavier mass is only rough, and the interpolation's noise can make it far too light.", "These masses can depend strongly on the U, and with the same U two codes differed by a quarter in one of our tests. Real carriers in such a crystal may hop as small polarons, which are left out.", "Coordinates of k are in the reciprocal axes of the conventional cell.", "The remaining notes are on the crystal's structure and ground state.", "In our tests on oxides of divalent Mn or Ni, the gap in r²SCAN with a U was mostly too narrow, by up to 1.8 eV.", "r²SCAN+U can choose the wrong magnetic order, or give one to a crystal that really has none."], "caution": "Some of these results are doubtful; see the notes after them.", "structure": {"cell": {"a": 13.452, "b": 6.519, "c": 10.135, "beta": 120.2}, "sites": [["Mn", "8f", 0.0554, 0.2346, 0.4951], ["Mn", "8f", 0.1555, 0.3965, 0.8508], ["P", "8f", 0.1757, 0.0934, 0.3064], ["O", "8f", 0.0839, 0.0356, 0.1422], ["O", "8f", 0.1325, 0.2813, 0.3559], ["O", "8f", 0.1937, 0.083, 0.9174], ["O", "8f", 0.2105, 0.3554, 0.6879], ["F", "8f", 0.0137, 0.4061, 0.8916]], "relaxed_in": "r²SCAN+U (U = 1.7 eV on Mn)", "starting_structure": "a measured one from the Crystallography Open Database"}, "values": {"electron_mass_mₑ": 0.49, "electron_masses_by_direction_mₑ": {"at 17° from the normal to the bc plane": 0.47, "at 17° from c": 0.49, "along b": 0.52}, "electron_density_of_states_mass_mₑ": 0.34, "effective_density_of_conduction_states_at_300_K_per_cm3": 5.1e+18, "conduction_bottom_at": "Γ", "distance_to_the_next_conduction_band_of_its_spin_eV": 1.17, "distance_to_the_conduction_bottom_of_the_other_spin_eV": 0.04, "hole_mass_mₑ": 4.1, "hole_masses_by_direction_mₑ": {"along b": 1.6, "at 17° from the normal to the bc plane": 13, "at 17° from c": "over 50"}, "hole_density_of_states_mass_mₑ": 6.4, "effective_density_of_valence_states_at_300_K_per_cm3": 4e+20, "valence_top_at": "near k = (0, 0.55, 0)", "distance_to_the_next_valence_band_of_its_spin_eV": 0.0, "distance_to_the_valence_top_of_the_other_spin_eV": 0.12}, "ground_state": {"method": "r²SCAN+U", "program": "dft", "energy_above_hull_meV_per_atom": 0, "magnetic_order": "ferrimagnetic"}, "notes_on_the_results": {"notes": ["Holes, whose edge lies at a point near k = (0, 0.55, 0): 1.58 mₑ along b, 13.3 at 17° from the normal to the bc plane and 61 at 17° from c, with a harmonic mean of 4.13. Their density-of-states mass, that of one band with both spins which would hold as many carriers as all their valleys do, is 6.36 mₑ. At the edge's own wavevector, the next band of its spin lies 0.09 eV lower. Among the states within 0.1 eV of the edge, that vertical distance falls to zero. The other spin's edge lies about 0.12 eV lower.", "The remaining notes are on the crystal's structure and ground state.", "Its opposed Mn moments are equal, as in an antiferromagnet, and it counts as ferrimagnetic only because no symmetry relates their sites."], "on_the_method": {"known_error": "We have no test on magnets or on bands as narrow as its holes', whose masses depend strongly on the functional and the U, and whose real carriers often hop as small polarons."}}, "run_times": {"this_property": ["r²SCAN+U single point with band energies, 6 runs (32 atoms, 108 k-points, spin-polarised): from 45 s (bands at 1 k-point) to 2.8 min (bands at 320 k-points) on 16 vCPUs (AMD EPYC), summing to 12 min.", "BoltzTraP2, band interpolation and Boltzmann transport (32 atoms, 9 bands, 565 irreducible k-points): 7 s on 4 vCPUs (AMD EPYC).", "Together these used 3.2 vCPU-hours."]}}